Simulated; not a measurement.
{"formula": "La3Mg5", "space_group": "Cmmm", "property": "Bader charges", "method": {"name": "r²SCAN, with Bader's analysis of the density", "program": "our DFT code", "known_error": "In our tests on over 100 crystals, our DFT code's and VASP's mean charges of an element differed by 0.01 e in the median, and by about 0.3 e at most, in perchlorates, where our DFT code's match a calculation with all the electrons."}, "notes": ["Sites are numbered by element in the order of the structure's list, and are given only where an element's atoms differ by 0.05 e or more.", "A Bader charge is not an oxidation state: in a salt it's usually smaller, and in an alloy it also counts how the atoms share the space.", "Our own script averages the atoms' charges, and gives any maximum of the density on a bond between two like atoms of a non-metal or metalloid to those atoms.", "Electrons between the atoms, as in an electride, count as an atom's unless the density has a maximum there."], "values": {"mean_charges_e": {"La": 0.58, "Mg": -0.35}, "charges_of_unlike_sites_e": {"Mg1": 0.35, "Mg2": -0.46, "Mg3": -0.58}, "mean_basin_volumes_Å3": {"La": 33.0, "Mg": 27.7}}, "structure": {"cell": {"a": 7.998, "b": 11.059, "c": 5.371}, "sites": [["La", "2a", 0, 0, 0], ["La", "4j", 0, 0.2646, 0.5], ["Mg", "2b", 0.5, 0, 0], ["Mg", "4e", 0.25, 0.25, 0], ["Mg", "4h", 0.2585, 0, 0.5]], "relaxed_in": "r²SCAN", "starting_structure": "a calculated one from the Alexandria database"}, "ground_state": {"method": "r²SCAN", "program": "our DFT code", "energy_above_hull_meV_per_atom": 66, "magnetic_order": "none"}, "run_times": {"this_property": ["Our DFT code, r²SCAN single point with Bader charges (8 atoms, 420 k-points): 32 s on 4 vCPUs (AMD EPYC)."]}}